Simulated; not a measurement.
{"material": "Pm-3m MgAg(111) on Fd-3m LaRh₂(111)", "family": "joints between two conductors", "design": {"substrate": "LaRh2", "film": "MgAg", "fit": 1}, "method": "One abrupt interface between two stoichiometric slabs in vacuum, at 0 K, with the film strained to the substrate. Indices are on the axes of each space group's standard setting. Each crystal was relaxed beforehand in r²SCAN+rVV10 in VASP. The learned potential PET-MAD ranked its faces and endings, and with D3 chose the arrangement, and but for magnetic metals and some other magnets set the film's thinning and inner displacements and each slab's far face, which DFT holds as they are. r²SCAN+rVV10 in our DFT code (PAW, 480 eV, dipole correction) relaxed up to 6 Å on each side of the interface, and the same atoms of each slab alone, for up to three pairs of endings. The values are those of the pair with the highest work of separation less the cost of its two cuts, which is the potential's less what the bare slabs gain in DFT.", "check_against_measurements": {"summary": "The works were compared with published values for 30 pairs. The 6 pairs of solid elements, whose values rest on estimated surface energies, were 0.27 J/m² off (root mean square), but the 24 of a metal on a carbide, nitride or boride, mostly measured as liquid drops and then raised by 28% (the median by which the solid metals' calculated surface energies exceed their liquids' measured surface tensions), were 1.3 J/m² too high on average, and their differences hardly beat predicting none (1.15 against 1.26 J/m²). The work functions of 41 faces, nearly all of elements, were 0.31 eV off, and 0.11 eV too low on average. Works between other compounds, and the distance, are unchecked. About a fifth of the library was added after this comparison: most of its magnets, ordered alloys and semimetals, every crystal of over 24 atoms, and those with Pr, Nd or a noble gas.", "properties": {"work of separation": {"bar": "missed, with an error in a change of 1.18 J/m², against a bar of 0.45 and 1.44 for predicting no change", "least_change_taken_as_resolved": "1.45 J/m²"}, "contact potential": {"bar": "missed, with an error in a change of 0.41 eV, against a bar of 0.30 and 0.82 for predicting no change", "least_change_taken_as_resolved": "0.45 eV"}}}, "warnings": ["Nothing tests how far the two crystals would react in time, or whether this interface could be grown. Other faces, endings or oxygen contents can give very different values."], "caution": "Some of these results are doubtful; see the notes after them.", "substrate": {"formula": "LaRh2", "space_group": "Fd-3m", "lattice_lengths_A": [7.628, 7.628, 7.628], "face": "(111)", "cells_in_the_ending": 1, "outer_planes_before_relaxing": "Rh, La at 0.6 Å, Rh₃ at 2.2 Å", "on_the_relaxed_bare_face": "each element's outermost atom lies at a depth of 0.0 Å for Rh and 0.3 Å for La", "bare_work_function_eV": 3.06}, "film": {"formula": "MgAg", "space_group": "Pm-3m", "lattice_lengths_A": [3.286, 3.286, 3.286], "face": "(111)", "cells_in_the_ending": 1, "outer_planes_before_relaxing": "Mg, Ag at 0.9 Å, Mg at 1.9 Å, Ag at 2.8 Å", "on_the_relaxed_bare_face": "each element's outermost atom lies at a depth of 0.0 Å for Mg and 0.9 Å for Ag", "note": "The lattice lengths are the unstrained crystal's, and the bare levels the strained film's.", "bare_work_function_eV": 3.45}, "fit": "4 cells of MgAg(111) on 3 of LaRh₂(111), with [1-10] along [1-21], in 75.6 Å² and 110 atoms; the film is strained by +0.5% and +0.5% in the plane and +0.0% along its normal", "values": {"work_of_separation_J_per_m2": 2.4, "shortest_distance_across_A": 2.45, "contact_potential_eV": 0.39}, "standard_errors": {}, "definitions": {"work_of_separation_J_per_m2": "The energy to part the interface into two relaxed slabs, with the film still strained.", "shortest_distance_across_A": "The shortest distance between an atom of the substrate and one of the film.", "contact_potential_eV": "The film's work function less the substrate's, on the bare faces that join."}, "search": ["the learned potential PET-MAD, with D3's dispersion, relaxed 32 placings of 4 pairs of endings, and has a work of separation of 2.65 J/m² for this one", "LaRh₂ ends, before relaxing and in one cell of its face, in Rh, La at 0.6 Å, Rh₃ at 2.2 Å", "MgAg ends, before relaxing and in one cell of its face, in Mg, Ag at 0.9 Å, Mg at 1.9 Å, Ag at 2.8 Å"], "other_endings": ["in the same DFT with MgAg ending in Ag, Mg at 0.9 Å, Ag at 1.9 Å, Mg at 2.8 Å, which ranks 0.16 J/m² behind: contact potential +0.86 eV and work of separation 2.26 J/m², with a bare work function of 3.92 eV for MgAg and Ag–Rh nearest across (its joined cell's furthest atom, of Ag, moved 2.57 Å; less sure, for a rearranged joined cell and the start of a reaction or of mixing)", "in the same DFT with LaRh₂ ending in La, Rh₃ at 1.7 Å, which ranks 0.71 J/m² behind: contact potential +1.33 eV and work of separation 1.71 J/m², with a bare work function of 2.12 eV for LaRh₂ and Mg–Rh nearest across (its joined cell's furthest atom, of Mg, moved 1.66 Å; less sure, for a rearranged joined cell and the start of a reaction or of mixing)"], "bonding": "shortest distance across 2.45 Å (Mg–Rh, the film's atom first); contacts within 1.17 times their covalent radii and 0.7 Å of both atoms' shortest: Mg–Rh 23.8 per nm² at 2.45–3.18 Å, Ag–Rh 5.3 per nm² at 2.68–3.01 Å, Mg–La 13.2 per nm² at 2.99–3.67 Å, Ag–La 2.6 per nm² at 3.08–3.39 Å", "structure": {"cell_A": [[0.0, 9.342, 0.0], [-8.091, -4.671, 0.0], [0.0, 0.0, 40.32]], "symbols": "La Rh Rh Rh La Rh La Rh Rh Rh La Rh La Rh Rh Rh La Rh La Rh Rh Rh La Rh La Rh Rh Rh La Rh La Rh Rh Rh La Rh La Rh Rh Rh La Rh La Rh Rh Rh La Rh La Rh Rh Rh La Rh Ag Mg Ag Mg Ag Mg Ag Mg Ag Mg Ag Mg Ag Mg Ag Mg Ag Mg Ag Mg Ag Mg Ag Mg Ag Mg Ag Mg Ag Mg Ag Mg Ag Mg Ag Mg Ag Mg Ag Mg Ag Mg Ag Mg Ag Mg Ag Mg Ag Mg Ag Mg Ag Mg Ag Mg", "substrate_atoms": 54, "positions_from_the_learned_potential_A": [[-5.39, 3.12, 7.42], [-1.32, 0.77, 8.87], [-4.06, 0.76, 8.87], [-2.69, 3.14, 8.87], [-5.39, 3.11, 10.62], [-2.7, 1.55, 10.99], [-5.4, -0.0, 11.61], [-4.05, 2.34, 13.25], [-6.74, 2.34, 13.25], [-2.7, -0.0, 13.25], [-5.43, -0.07, 14.93], [-5.42, 3.07, 15.46], [-2.7, 1.54, 15.8], [-6.68, 3.84, 17.82], [-4.02, 3.88, 17.57], [-5.35, 1.53, 17.68], [-2.52, 1.6, 18.94], [-0.02, 0.13, 19.87], [-8.08, -1.55, 7.42], [-4.02, 5.44, 8.87], [-6.75, 5.43, 8.87], [-5.39, -1.53, 8.87], [-0.0, 3.11, 10.62], [-5.39, 6.22, 10.99], [-0.0, -0.0, 11.61], [-6.74, -2.34, 13.25], [-1.35, 2.34, 13.25], [-5.39, 4.67, 13.25], [-8.0, 4.67, 14.91], [-8.09, -1.52, 15.45], [-5.35, 6.21, 16.26], [-1.3, 3.94, 17.67], [-6.63, -0.76, 17.64], [-7.97, -3.18, 17.51], [-5.28, 6.15, 19.81], [-3.0, 4.76, 19.8], [-2.69, -1.55, 7.42], [-6.71, 0.77, 8.87], [-1.36, 5.43, 8.87], [-8.08, 3.14, 8.87], [-2.7, 7.78, 10.62], [-8.09, 1.55, 10.99], [-2.7, 4.67, 11.61], [-1.35, 7.01, 13.25], [-4.05, -2.34, 13.25], [0.0, 4.67, 13.25], [-2.72, 4.74, 14.91], [-2.68, -1.53, 15.47], [-8.08, 1.57, 16.07], [-3.98, -0.79, 17.75], [-1.26, 8.52, 17.65], [-2.65, 6.26, 17.7], [-8.02, 1.49, 19.46], [-5.21, -0.03, 20.01], [-2.99, 6.11, 32.9], [-5.69, -3.23, 32.22], [-4.34, -0.9, 31.47], [-2.99, 6.1, 30.28], [-5.69, -3.24, 29.38], [-4.34, -0.9, 28.51], [-2.99, 6.1, 27.53], [-5.69, -3.24, 26.58], [-4.33, -0.88, 25.66], [-3.02, 6.15, 24.77], [-5.74, -3.24, 23.68], [-4.41, -0.98, 22.68], [-2.86, 6.17, 22.1], [-7.86, -1.73, 19.66], [-2.99, 1.44, 32.9], [-5.69, 1.44, 32.22], [-4.34, 3.77, 31.47], [-2.99, 1.43, 30.28], [-5.69, 1.43, 29.38], [-4.34, 3.77, 28.51], [-2.99, 1.43, 27.53], [-5.69, 1.43, 26.58], [-4.33, 3.77, 25.66], [-3.02, 1.43, 24.66], [-5.67, 1.44, 23.41], [-4.3, 3.87, 22.79], [-3.21, 1.3, 21.88], [-5.14, 2.87, 20.06], [-7.03, 3.77, 32.9], [-1.64, -0.9, 32.22], [-0.29, 1.44, 31.47], [-7.04, 3.77, 30.28], [-1.64, -0.9, 29.38], [-0.29, 1.43, 28.51], [-7.04, 3.77, 27.53], [-1.64, -0.9, 26.58], [-0.29, 1.42, 25.49], [-7.02, 3.73, 24.72], [-1.68, -0.86, 23.57], [-0.24, 1.31, 22.42], [-7.0, 3.62, 21.99], [-2.55, -1.29, 20.15], [-7.03, -0.9, 32.9], [-1.64, 3.77, 32.22], [-0.29, 6.11, 31.47], [-7.04, -0.9, 30.28], [-1.64, 3.77, 29.38], [-0.29, 6.1, 28.51], [-7.04, -0.9, 27.53], [-1.64, 3.77, 26.58], [-0.3, 6.09, 25.78], [-6.97, -0.88, 24.73], [-1.59, 3.79, 24.04], [-0.3, 6.11, 23.01], [-7.03, -0.78, 22.0], [-1.67, 3.68, 21.52]], "relaxed_positions_A": [[-5.39, 3.12, 7.42], [-1.32, 0.77, 8.87], [-4.06, 0.76, 8.87], [-2.69, 3.14, 8.87], [-5.39, 3.11, 10.62], [-2.7, 1.55, 10.99], [-5.4, -0.0, 11.61], [-4.05, 2.34, 13.25], [-6.74, 2.34, 13.25], [-2.7, 0.0, 13.25], [-5.39, -0.05, 14.89], [-5.43, 3.07, 15.46], [-2.67, 1.55, 15.82], [-6.68, 3.82, 17.77], [-4.01, 3.87, 17.54], [-5.34, 1.51, 17.67], [-2.54, 1.59, 18.93], [0.04, 0.11, 19.83], [-8.08, -1.55, 7.42], [-4.02, 5.44, 8.87], [-6.75, 5.43, 8.87], [-5.39, -1.53, 8.87], [-0.0, 3.11, 10.62], [-5.39, 6.22, 10.99], [-0.0, -0.0, 11.61], [-6.74, -2.34, 13.25], [-1.35, 2.34, 13.25], [-5.39, 4.67, 13.25], [-8.03, 4.65, 14.88], [-8.09, -1.52, 15.45], [-5.36, 6.22, 16.15], [-1.29, 3.92, 17.69], [-6.62, -0.78, 17.65], [-7.98, -3.19, 17.52], [-5.24, 6.15, 19.7], [-3.02, 4.76, 19.78], [-2.69, -1.55, 7.42], [-6.71, 0.77, 8.87], [-1.36, 5.43, 8.87], [-8.08, 3.14, 8.87], [-2.7, 7.78, 10.62], [-8.09, 1.55, 10.99], [-2.7, 4.67, 11.61], [-1.35, 7.01, 13.25], [-4.05, -2.34, 13.25], [0.0, 4.67, 13.25], [-2.72, 4.71, 14.87], [-2.68, -1.53, 15.47], [-8.08, 1.54, 16.01], [-3.95, -0.8, 17.74], [-1.25, 8.5, 17.66], [-2.64, 6.24, 17.67], [-8.04, 1.49, 19.38], [-5.19, -0.05, 19.97], [-2.98, 6.13, 32.97], [-5.68, -3.21, 32.29], [-4.33, -0.87, 31.54], [-2.99, 6.13, 30.35], [-5.68, -3.21, 29.45], [-4.33, -0.88, 28.58], [-2.99, 6.13, 27.6], [-5.68, -3.21, 26.65], [-4.33, -0.86, 25.67], [-3.04, 6.14, 24.82], [-5.78, -3.23, 23.73], [-4.42, -0.98, 22.68], [-2.85, 6.17, 22.11], [-7.86, -1.76, 19.67], [-2.98, 1.46, 32.97], [-5.68, 1.46, 32.29], [-4.33, 3.8, 31.54], [-2.99, 1.46, 30.35], [-5.68, 1.46, 29.45], [-4.33, 3.79, 28.58], [-2.99, 1.46, 27.6], [-5.68, 1.46, 26.65], [-4.34, 3.76, 25.68], [-3.0, 1.44, 24.7], [-5.68, 1.45, 23.66], [-4.35, 3.88, 22.79], [-3.34, 1.34, 21.89], [-5.18, 2.9, 19.99], [-7.03, 3.8, 32.97], [-1.63, -0.88, 32.29], [-0.29, 1.46, 31.54], [-7.03, 3.79, 30.35], [-1.64, -0.88, 29.45], [-0.29, 1.46, 28.58], [-7.03, 3.79, 27.6], [-1.64, -0.88, 26.65], [-0.3, 1.43, 25.53], [-7.04, 3.76, 24.78], [-1.7, -0.89, 23.7], [-0.3, 1.27, 22.42], [-7.02, 3.6, 22.01], [-2.53, -1.27, 20.15], [-7.03, -0.88, 32.97], [-1.63, 3.8, 32.29], [-0.29, 6.13, 31.54], [-7.03, -0.88, 30.35], [-1.64, 3.79, 29.45], [-0.29, 6.13, 28.58], [-7.03, -0.88, 27.6], [-1.64, 3.79, 26.65], [-0.3, 6.1, 25.8], [-6.99, -0.89, 24.79], [-1.6, 3.79, 24.09], [-0.29, 6.11, 23.03], [-7.03, -0.77, 22.01], [-1.68, 3.7, 21.54]], "largest_force_eV_per_A": 0.032}, "notes_on_the_results": {"warnings": ["The joined cell has rearranged, moving an atom of Mg in MgAg by 2.9 Å, and another search could end elsewhere.", "The crystals have begun to react or mix, and the values include that. These atoms have lost at least half of their shortest bonds to their own crystal, and are bonded to the other: 2 Mg of MgAg (from Ag to Rh)."]}, "run_times": ["structure search with the learned potential PET-MAD and D3 (110 atoms): 197 s on 16 vCPUs (Intel Xeon).", "r²SCAN+rVV10 relaxation of a slab in our DFT code, 5 runs (56 to 110 atoms): 35 to 359 s each on 16 vCPUs (Intel Xeon).", "r²SCAN+rVV10 single point of a slab in our DFT code, 5 runs (56 to 110 atoms): 79 to 600 s each on 16 vCPUs (Intel Xeon).", "r²SCAN+rVV10 relaxation of a slab in our DFT code, 2 runs (54 atoms): 284 to 598 s each on 16 vCPUs (Intel Xeon).", "r²SCAN+rVV10 single point of a slab in our DFT code, 2 runs (54 atoms): 342 to 679 s each on 16 vCPUs (Intel Xeon)."]}